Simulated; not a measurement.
{"formula": "Li5AlSi2O8", "space_group": "C2", "property": "spin–orbit splittings at the band edges", "method": {"name": "r²SCAN with spin–orbit coupling", "program": "dft", "known_error": "In our tests on 11 semiconductors with no atom heavier than tellurium, r²SCAN's split-off energies were typically 5% under the measured ones (in Carrier and Wei, arXiv:cond-mat/0403409), while its gaps are usually too narrow, and its spin splittings have had only one test against measurement (Sakano et al., arXiv:1205.3005)."}, "notes": ["The bands, and so the gap, were made self-consistent with spin–orbit coupling, with no atom moved.", "Coordinates of k are in the reciprocal axes of the conventional cell.", "The remaining notes are on the crystal's structure and ground state.", "The gap in r²SCAN is typically 20 to 30% too narrow, by our tests."], "structure": {"cell": {"a": 7.199, "b": 7.23, "c": 6.228, "beta": 90.14}, "sites": [["Li", "2a", 0, 0, 0], ["Li", "2a", 0, 0.3551, 0], ["Li", "2b", 0, 0.3668, 0.5], ["Li", "4c", 0.1917, 0.6501, 0.761], ["Al", "2b", 0, 0.9964, 0.5], ["Si", "4c", 0.1757, 0.6673, 0.2468], ["O", "4c", 0.0273, 0.5021, 0.2517], ["O", "4c", 0.0492, 0.8607, 0.2744], ["O", "4c", 0.1862, 0.153, 0.5376], ["O", "4c", 0.2003, 0.1762, 0.9657]], "relaxed_in": "r²SCAN", "starting_structure": "a calculated one from the Materials Project"}, "values": {"r²SCAN_gap_without_the_coupling_eV": 5.49, "r²SCAN_gap_with_the_coupling_eV": 5.49, "valence_top_at": "zone-boundary point k = (0, 1, 0.5)", "conduction_bottom_at": "Γ", "valence_spin_splitting_meV": 0, "valence_spin_splitting_coefficient_α_eV_Å": "under 0.05", "conduction_spin_splitting_meV": 0, "conduction_spin_splitting_coefficient_α_eV_Å": "under 0.05"}, "ground_state": {"method": "r²SCAN", "program": "dft", "energy_above_hull_meV_per_atom": 17, "magnetic_order": "none"}, "notes_on_the_results": {"notes": ["Without the coupling, neither edge is a threefold level that lies clear of the other bands, so no split-off energy is given.", "Spins at the valence edge: the band's two branches lie within 1 meV of each other. Near the zone-boundary point k = (0, 1, 0.5) they have no splitting that is linear in k, or one with a coefficient under 0.05 eV Å. The fit gives about 0.012, which is too small to be resolved here.", "Spins at the conduction edge: the band's two branches lie within 1 meV of each other. Near Γ they have no splitting that is linear in k, or one with a coefficient under 0.05 eV Å."]}, "run_times": {"this_property": ["r²SCAN+SOC single point with band energies (16 atoms, 64 k-points, with a search for the band edges over many further k-points): 33 s on 16 vCPUs (Intel Xeon)."]}}